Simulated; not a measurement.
{"formula": "YFeRuB2", "space_group": "I-4m2", "property": "plasma frequency and Fermi velocity", "method": {"name": "r²SCAN", "program": "The DFT code and BoltzTraP2 26.3.1", "known_error": "In our tests on 28 metals, its plasma frequencies missed the measured ones by 13% in the median and were mostly too high, most of all in the magnets Fe and FeSn, at 1.7 and 2.6 times the measured."}, "notes": ["BoltzTraP2 interpolated the bands from 264 irreducible k-points. The sums over the Fermi surface are at 300 K, without spin–orbit coupling. The plasma frequency is Drude's, unscreened. All electrons are taken to have one mean free path λ, which isn't calculated. Correlations that make electrons heavier are left out.", "These are the figures of the magnetic order that is given, and can change much with that order.", "The remaining notes are on the crystal's structure and ground state.", "r²SCAN puts the magnetic metals Cr, Fe and Co too low in energy beside many of their compounds, so one that has been made can seem unstable, most of all where that element is among its competing phases.", "r²SCAN can give a metal moments that are too large, or that the real one lacks, and can choose the wrong order."], "values": {"plasma_frequency_eV": 4.11, "rms_fermi_velocity_1e5_m_per_s": 4.15, "resistivity_times_mean_free_path_1e-16_ohm_m2": 14.1, "lowest_plasma_frequency_eV": 4.01, "highest_plasma_frequency_eV": 4.16, "resistivity_times_mean_free_path_along_best_axis_1e-16_ohm_m2": 13.0, "resistivity_times_mean_free_path_along_worst_axis_1e-16_ohm_m2": 17.0, "spin_polarisation_of_current_percent": 21}, "structure": {"cell": {"a": 3.638, "c": 9.846}, "sites": [["Y", "2a", 0, 0, 0], ["Fe", "2c", 0, 0.5, 0.25], ["Ru", "2d", 0, 0.5, 0.75], ["B", "4e", 0, 0, 0.3638]], "relaxed_in": "r²SCAN", "starting_structure": "a calculated one from the Alexandria database"}, "ground_state": {"method": "r²SCAN", "program": "dft", "energy_above_hull_meV_per_atom": 94, "magnetic_order": "ferromagnetic"}, "notes_on_the_results": {"notes": ["The plasma frequency is 4.16 eV in the ab plane and 4.01 along c, with a root mean square of 4.11.", "The resistivity times λ is 13.0 × 10⁻¹⁶ Ω m² in the ab plane and 17.0 along c, with a harmonic mean of 14.1.", "The mean plasma frequency is 3.20 eV for the majority spin and 2.58 eV for the minority spin, which add in squares. In these sums the two spins have 0.18 and 0.31 states per eV and atom, with root-mean-square velocities of 5.39 and 3.25 × 10⁵ m/s. With one relaxation time, the current's spin polarisation is 21%, in favour of the majority spin."]}, "run_times": {"this_property": ["r²SCAN single point with band energies (5 atoms, 1,568 k-points, bands at 108 k-points, spin-polarised): 30 s on 4 vCPUs (Intel Xeon).", "r²SCAN single point with band energies, 2 runs (5 atoms, 1,568 k-points, spin-polarised): 10 s (bands at 264 k-points) and 16 s (bands at 320 k-points) on 16 vCPUs (AMD EPYC).", "BoltzTraP2, band interpolation and Boltzmann transport, 2 runs (5 atoms, 9 bands): 12 s (108 irreducible k-points) and 17 s (264 irreducible k-points) on 4 vCPUs (AMD EPYC).", "Together these used 11 vCPU-minutes."]}}